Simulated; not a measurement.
{"formula": "AgZnAl2", "space_group": "P2/m", "property": "relaxed structure and formation energy", "method": {"name": "r²SCAN", "program": "dft", "known_error": "On alloys and other crystals with few anions or none in our tests, it missed measured formation enthalpies by 0.05 eV per atom and volumes by 1.5% on average. Its competing phases and elements may have used any of our builds. Put on one zero, their energies agreed within 0.13 meV per atom in nine of ten, but about one magnetic run in fifty ended in another state."}, "notes": ["A learned potential took the relaxation's first steps, and DFT finished it. No distortion of lower symmetry was looked for, except any that an order of spins or orbitals brings, so the crystal may be unstable against one.", "The hull is built from a list of measured and predicted phases of these elements, in the same method. Most of those were relaxed by a learned potential and then loosely by DFT, which in a few left the potential's cell as it was.", "In our tests the cohesive energies of 22 transition metals missed by 0.4 eV per atom on average, and a compound carries its elements' errors in proportion.", "The states at the Fermi level are averaged over about 0.1 eV.", "A label such as Al1 counts that element's sites, in the structure's order.", "The formation energy is relative to fcc Ag, hcp Zn and fcc Al."], "caution": "Some of these results are doubtful; see the notes after them.", "values": {"formation_energy_eV_per_atom": 0.015, "energy_above_hull_meV_per_atom": 44, "cohesive_energy_eV_per_atom": 2.87, "band_gap_eV": 0.0, "states_at_fermi_level_per_eV_per_atom": 0.29, "unenhanced_sommerfeld_coefficient_mJ_per_K2_per_mol_of_atoms": 0.69, "density_g_per_cm3": 5.92, "volume_Å3_per_atom": 15.94, "magnetic_order": "none", "dimensions_of_bonding": 3, "is_polar": false, "nearest_neighbours_Å": {"Ag–Al": 2.72, "Zn–Al": 2.72}, "neighbours": {"Ag": "6 Al (2 at 2.72 and 4 at 2.76 Å), 4 Zn at 2.90 Å and 2 Ag at 2.95 Å [cuboctahedron]", "Zn": "6 Al (2 at 2.72 and 4 at 2.76 Å), 4 Ag at 2.90 Å and 2 Zn at 2.95 Å [cuboctahedron]", "Al1": "2 Zn at 2.72 Å, 4 Ag at 2.76 Å and 6 Al (4 at 2.90 and 2 at 2.95 Å) [cuboctahedron]", "Al2": "2 Ag at 2.72 Å, 4 Zn at 2.76 Å and 6 Al (4 at 2.90 and 2 at 2.95 Å) [cuboctahedron]"}, "lowest_mixture_of_other_formulas": [{"formula": "AgZn2", "space_group": "Fd-3m", "share_of_atoms": 0.375, "formation_energy_eV_per_atom": -0.048, "structure_is_by_analogy": true}, {"formula": "Al", "share_of_atoms": 0.375}, {"formula": "AgAl", "space_group": "Pmmn", "share_of_atoms": 0.25, "formation_energy_eV_per_atom": -0.043, "structure_is_from": "Alexandria"}], "energy_above_that_mixture_meV_per_atom": 44}, "structure": {"cell": {"a": 4.659, "b": 2.949, "c": 4.984, "beta": 111.37}, "sites": [["Ag", "1a", 0, 0, 0], ["Zn", "1f", 0, 0.5, 0.5], ["Al", "1e", 0.5, 0.5, 0], ["Al", "1g", 0.5, 0, 0.5]], "relaxed_in": "r²SCAN", "before_relaxation": {"source": "a calculated one from the Alexandria database", "space_group": "P2/m", "cell": {"a": 4.693, "b": 2.998, "c": 5.093, "beta": 112.6}, "sites": [["Ag", "1a", 0, 0, 0], ["Zn", "1f", 0, 0.5, 0.5], ["Al", "1e", 0.5, 0.5, 0], ["Al", "1g", 0.5, 0, 0.5]]}}, "notes_on_the_results": {"notes": ["Another structure of this formula, one from Alexandria in space group R-3m, lies 14 meV per atom below the crystal. That structure has a formation energy of 0.001 eV per atom and 15.9 Å³ per atom, and is listed with 4 atoms in its primitive cell. On its own mesh of k-points, that structure's gap is zero in r²SCAN.", "No lower state came from starting with parallel spins."]}, "run_times": {"relaxation_and_ground_state": ["The learned potential PET-MAD, first guess at the structure, which DFT may not use (4 atoms): 11 s on 4 vCPUs (Intel Xeon).", "r²SCAN single point, 4 runs (4 atoms): from 7 s (490 k-points, light settings) to 18 s (490 k-points, spin-polarised, light settings) on 4 vCPUs, summing to 48 s.", "r²SCAN relaxation, 2 runs (4 atoms): 7 s (616 k-points, 10 steps) and 16 s (3,168 k-points, 7 steps) on 16 vCPUs (AMD EPYC).", "r²SCAN single point with band energies (4 atoms, 672 k-points, bands at 876 k-points): 6 s on 16 vCPUs (AMD EPYC).", "Together these used 12 vCPU-minutes."]}}